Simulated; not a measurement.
{"formula": "ZnGa2S4", "space_group": "I-4", "property": "point defect", "of": {"defect": "interstitial S"}, "method": {"name": "HSE06 supercell at one k-point, with the atoms held where r²SCAN left them after a search in PBEsol, and corrected for its size", "program": "VASP 6.6.1, with our DFT code for the band gap and the permittivities, and pydefect 0.10.1 for the correction", "known_error": "This sort of defect wasn't checked systematically, but donors' levels deeper than 0.1 eV were 0.3 eV from measured ones on average, and anion vacancies' 0.5 eV."}, "notes": ["Charges from +4 to −2 were calculated, in a supercell of 56 atoms whose images lie 10.6 Å apart. There, at one mean-value k-point, away from Γ, VASP relaxed 23 defect structures with PBEsol, and then, with r²SCAN, the best at each charge that the defect held. A relaxation stops, often at its first step in the second functional, once it is predicted to gain under 4 meV more in the first or 8 meV in the second, and that gain is counted. One that runs out of steps may have up to 50 meV left. The size correction (after Kumagai and Oba) uses a static permittivity of 8.4 to 8.9 by axis.", "Only its likeliest places were calculated, so a lower one may have been missed. Only the nearest neighbours are listed, so longer bonds may be left out.", "The remaining notes are on the crystal's structure and ground state.", "The gap in r²SCAN is typically 20 to 30% too narrow, by our tests."], "caution": "Some of these results are doubtful; see the notes after them.", "structure": {"cell": {"a": 5.311, "c": 10.399}, "sites": [["Zn", "2a", 0, 0, 0], ["Ga", "2b", 0, 0, 0.5], ["Ga", "2c", 0, 0.5, 0.25], ["S", "8g", 0.241, 0.2503, 0.6301]], "relaxed_in": "r²SCAN", "starting_structure": "a calculated one from the Materials Project"}, "values": {"host_band_gap_eV": 3.54, "stable_charges": [2, 0, -2], "transition_levels": [{"charges": "+2/0", "above_valence_band_eV": 0.86, "below_conduction_band_eV": 2.69}, {"charges": "0/-2", "above_valence_band_eV": 3.35, "below_conduction_band_eV": 0.2}]}, "ground_state": {"method": "r²SCAN", "program": "our DFT code", "energy_above_hull_meV_per_atom": 0, "magnetic_order": "none"}, "notes_on_the_results": {"notes": ["VASP then ran HSE06 on seven of the defect's structures and on the perfect cell, with the atoms held. Those are the states that were stable in r²SCAN or might become so, and the hybrid hasn't tested any other charge. The valence-band top is the perfect cell's highest level, moved by r²SCAN's step from its k-point to the true top, and the gap of 3.5 eV is HSE06's by our DFT code.", "As the Fermi level rises through the gap, the defect's charge goes from +2 to 0, then −2. (+2/0) lies 0.86 eV above the valence-band top and 2.69 eV below the conduction-band bottom. It takes more than one electron at once (negative U), and there the charge +1 lies 0.10 eV higher. (0/−2) lies 3.35 eV above the valence-band top and 0.20 eV below the conduction-band bottom. It takes more than one electron at once (negative U), and there the charge −1 lies 0.58 eV higher.", "Counting from the valence-band top, the study from r²SCAN's energies, in the same gap, has (+2/+1) at 0.83 eV; (+1/0) at 0.87 eV; (0/−2) at 3.26 eV.", "At a charge of −2, it has 2 Ga at 2.23 Å and 1 Zn at 2.25 Å, and 2 S atoms have moved 0.7 to 0.8 Å away from it. At a charge of 0, it has 1 S at 2.03 Å and 1 Ga at 2.26 Å, and one S atom has moved 1.1 Å away from it. At a charge of +2, it has 2 S at 2.16 Å.", "That near the conduction-band bottom, and at so high a charge, (0/−2) may not lie in the gap at all, given the error of the correction for the cell's size.", "HSE06 often makes so wide a gap too narrow, by a few tenths of an eV or, in the widest, by over 2 eV, so levels may lie further from one edge or both than is given, and one just inside the true gap may be missed."]}, "run_times": {"this_property": ["Our DFT code, r²SCAN single point (7 atoms, 75 k-points): 6 s on 4 vCPUs (AMD EPYC).", "Our DFT code, HSE06 single point with band energies (7 atoms, 75 k-points, bands at 3 k-points): 35 s on 16 vCPUs (AMD EPYC).", "Our DFT code, r²SCAN single point with band energies (7 atoms, 128 k-points, bands at 4 k-points): 7 s on 4 vCPUs (AMD EPYC).", "Our DFT code, r²SCAN DFPT Γ-point phonons, permittivity and Born charges with their ground state (7 atoms, 5×5×5 k-mesh, further k-points of its own for the field's response): 15 s on 16 vCPUs (AMD EPYC).", "pydefect, finite-size charge corrections, 39 runs: 2 to 4 s each on 4 vCPUs, summing to 1.9 min.", "Its runs, timed or not, include those on the perfect crystal, and the semilocal search for the defect's structures."]}}